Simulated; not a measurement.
{"formula": "Ag2MnSbS4", "space_group": "Pmn2_1", "property": "magnetic ground state among collinear orders", "method": {"name": "r²SCAN", "program": "dft", "known_error": "On metals of V to Ni other than oxides and halides in our tests, it told rightly whether a magnet has a net moment or is an antiferromagnet in 82 of 96, made strong magnets' net moments 14% too large on average, and gave moments to 13 of 22 that have no magnetic order. Its competing phases and elements may have used any of our builds. Put on one zero, their energies agreed within 0.13 meV per atom in nine of ten, but about one magnetic run in fifty ended in another state."}, "notes": ["The moments are spins alone, and a site's is that within a sphere whose radius is about 0.4 of its atom's shortest bond.", "A label such as S3 counts that element's sites, in the structure's order.", "The values with spin–orbit coupling rest on a further run, with no atom moved and the spins started along c. All the others leave it out.", "The polarisation is averaged over about 0.1 eV.", "In our tests r²SCAN made most magnetic metals' net moments too large, a few by over half. A weak moment can be several times too large, and even a large one may not be real."], "caution": "Some of these results are doubtful; see the notes after them.", "values": {"magnetic_order": "ferromagnetic", "kind_of_order_is_decided_in_this_method": true, "net_moment_μB_per_formula_unit": 4.0, "magnetisation_T": 0.24, "site_moments_μB": {"Mn": 3.93, "Sb": -0.05, "S3": -0.13}, "spin_polarisation_at_fermi_level_percent": 89, "whole_band_gap_of_the_insulating_spin_eV": 1.47, "with_spin_orbit": {"sizes_of_spin_moments_μB": {"Mn": 3.92}, "net_spin_moment_μB_per_formula_unit": 4.0}, "without_it_on_the_same_k_points": {"sizes_of_spin_moments_μB": {"Mn": 3.93}, "net_spin_moment_μB_per_formula_unit": 4.0}, "list_of_orders": [{"order": "parallel spins", "energy_meV_per_magnetic_atom": 0}, {"order": "spins opposed in none of the Mn–Mn pairs at 5.79 Å, none at 6.56 Å and all at 6.88 Å", "energy_meV_per_magnetic_atom": 15.1}, {"order": "spins opposed in 1/4 of the Mn–Mn pairs at 5.79 Å, none at 6.56 Å and all at 6.88 Å", "energy_meV_per_magnetic_atom": 43}, {"order": "spins opposed in half of the Mn–Mn pairs at 5.79 Å, all at 6.56 Å and all at 6.88 Å", "energy_meV_per_magnetic_atom": 44}, {"order": "spins opposed in all of the Mn–Mn pairs at 5.79 Å, none at 6.56 Å and none at 6.88 Å", "energy_meV_per_magnetic_atom": 68}]}, "structure": {"cell": {"a": 8.427, "b": 6.883, "c": 6.562}, "sites": [["Ag", "4b", 0.248, 0.1822, 0], ["Mn", "2a", 0, 0.3381, 0.4958], ["Sb", "2a", 0, 0.6991, 0.0091], ["S", "2a", 0, 0.3619, 0.1301], ["S", "2a", 0, 0.6568, 0.636], ["S", "4b", 0.2224, 0.1718, 0.614]], "relaxed_in": "r²SCAN", "starting_structure": "a calculated one from the Alexandria database"}, "ground_state": {"method": "r²SCAN", "program": "dft", "energy_above_hull_meV_per_atom": 83}, "notes_on_the_results": {"notes": ["By their coarse meshes of k-points, the list's energies can be several meV off.", "This is the lowest state found from nine collinear starts. The list's distances and energies, per Mn, are from rougher runs with fewer k-points, on the structure relaxed from parallel spins. With the full k-points, and relaxed only where that promised a gain, the best other state lies 14.8 meV per Mn higher. The list leaves out further states, from +54 up.", "It is a half-metal, with its gap in the minority spin. The polarisation's average reaches an edge of that gap, so the polarisation isn't a half-metal's 100% in the other spin, and the crystal may only be near one.", "The ground state's bands, in r²SCAN, touch or overlap only slightly, and that functional can close a real gap."]}}